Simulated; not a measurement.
{"film": "amorphous In–Ga–Zn oxide (In:Ga:Zn = 2:2:1)", "defect": "one N in place of an O", "series": "N atoms in place of O in amorphous In–Ga–Zn oxide (In:Ga:Zn = 2:2:1), from site to site", "method": "Plane-wave PAW DFT in our DFT code, at the one k-point (¼, ¼, ¼) and at the film's own fixed lattice. r²SCAN found the structures, with the middle of a smooth cutoff at 330 eV in the searches and then at 540 eV. HSE06, DD-PBE0 and HISS are single points at those structures, at 510 eV. DD-PBE0 has 1/ε∞ = 0.278 of exact exchange, by the film's calculated ε∞, and HISS is a double range-separated hybrid. An even number of electrons was relaxed without spin, and then tested for a lower magnetic state in r²SCAN, but not in the hybrids. \"HSE06, relaxed\" is no single point, but has each structure converged again in HSE06. At each charge DFT relaxed starting structures about the site. Where a first round of those gave a form of the wanted sort, with an even number of electrons, a learned potential proposed more. The lowest form of that sort was taken, which needn't be the lowest in the cell. Where hops were searched, it then settled, step by step, into any lower minimum that it reaches with its charge kept, either over less than 0.2 eV or, if that minimum is no hop away, by a way no higher than its lowest hop. The film wasn't annealed about it. At −1 it's the ion N³⁻ at the chosen O's site, or within 2.5 Å of it. At 0 that N has one hole, and at +1 it's bonded to a neighbouring O, wherever the two then lie. A lone N with two holes, or one that is bonded to several O, wasn't searched. A single hole counts as trapped if two atoms have at least 0.45 of its spin in r²SCAN, by Hirshfeld's moments. r²SCAN tends to spread a hole, and to distort the film too little about it. It may find none where a hybrid would, and the hybrids' single points may bind one too weakly. That, or a missed form, would make the correlation energy U too low. A formation energy has the Fermi level at the same method's conduction edge, counts N from ½N₂ and O from ½O₂ at rest, and has Kumagai and Oba's correction for a charge's images. A level (q/q′) is the Fermi level at which those charges' lowest forms tie. Unless they say otherwise, levels are counted from the same method's conduction edge in the perfect cell, with its atoms at rest, so a positive one is in the band. The valence edge is that cell's highest filled level, and a level under it means that the holes would rather be in the band. Two charges' forms may lie at different places, and what is calculated from both then includes the energy of that move. The edges are from a 2×2×2 mesh through Γ. Electrons that spread over more than a quarter of the atoms are the band's, and give no value. Atoms' charges and spins, lengths and harmonic wavenumbers are r²SCAN's, the last with all but the defect's own atoms held. A free energy adds the ideal gases, those atoms' modes and an O₂'s spin states, less the chosen O's three modes for each O of the film that those atoms include or replace, and no other change in the film's vibrations or edges. To see whether the glass itself had relaxed, each of r²SCAN's forms was undone and relaxed, which can miss a gain. A form one hop away wasn't, and may include one. It's the end of a hop that was recorded, and others may end lower. In, Ga and Zn count as bonded to O, F or N within 2.65, 2.35 and 2.5 Å, and to Cl within 0.35 more. Two anions are bonded within 2.1 Å, or 2.3 with Cl. A metal's count of O leaves out an added O₂. Its bond to O is broken or made if it passes that length by 0.15 Å on both sides. Coordinates are in Å from the middle of the defect's anions, or from the O that has most of a lone hole, as are a form's distances to the chosen site and to other forms. The film's change leaves out any atom that is added or taken out, with its bonds.", "film's_making": "The film is modelled by 8 cubic, periodic and stoichiometric cells of 168 atoms, with no surface and no hydrogen of their own. A learned potential cooled each from a melt, at 10 K/ps from 1,900 to 700 K, at no pressure. r²SCAN relaxed the cells to zero pressure, though a cube keeps a shear stress of about 1 GPa, and aged them: it put a vacancy (neutral, and +2) or a proton at each O, or a hydride beside each metal atom, relaxed, undid that and relaxed again, and kept any form that was over 0.04 eV lower with no O–O or metal–metal bond. A wider search can still find lower ones. A sputtered or ALD film isn't made so, and its structure may differ.", "known_errors": "At 30 sites of ten such defects in three compositions, r²SCAN's search was repeated with up to twice the starts and other random shakes. Of their 55 forms, 51 kept their energy within 0.05 eV. The other four differed by 0.3 to 0.5 eV (20 to 35% of r²SCAN's mean gap), two each way, so a search can miss a lower form. In cells four times as large, relaxed again in r²SCAN at the lower cutoff and with no new search, 55 formation energies moved by 0.13 eV, and 39 levels by 0.12 (root mean squares; both about 9% of that gap). Those of charged added O, of two holes and of two trapped electrons moved by up to 0.5. At the same structures, 16 r²SCAN levels differed in VASP by 0.04 eV, and 47 formation energies by 0.08 (root mean squares; 3 and 6% of that gap). From each method's conduction edge, 27 two-electron levels of added O, and of N, F or Cl in an O's place, lay on average 0.60 eV higher in r²SCAN than in the RPA with G₀W₀'s edge, and 0.42 higher in HSE06 (20 and 14% of G₀W₀'s gap). DD-PBE0's and HISS's differed from the RPA's by 2 and 4% of it (root mean squares).", "lab_check": "No energy or level of this defect in an amorphous film was compared with a measurement, so those and their trends with composition are unchecked. In crystals, the enthalpies of making Zn₃N₂, GaN and InN from their metals' oxides and N₂, with O₂ given off, were compared with measured ones, at 298 K and with r²SCAN's harmonic modes. HSE06's were 8% too low (0.39 eV for each N; a root mean square), which misses our bar of 0.2 eV, DD-PBE0's 8%, r²SCAN's 6% and HISS's 3%. HSE06's changes between metals were off by 22% of the measured changes, within our bar of 50%. In crystalline ZnO, the (0/−1) level's depth under the conduction edge was compared with a measured optical threshold. HSE06's was 45% too shallow (0.95 eV), which misses our bar of 0.3 eV, r²SCAN's 72%, DD-PBE0's 30% and HISS's 27%, though a threshold can overstate a level's depth. There HSE06 puts most of the neutral form's hole on N, as is observed. The level's change between oxides is unchecked. HSE06's gap of amorphous InGaZnO₄ is 21% under measured ones, and DD-PBE0's and HISS's are 8 to 9% over.", "cell": {"atoms": "In28 Ga28 Zn14 O98", "side_Å": 12.82, "film's_density_g/cm³": 5.88}, "site": "cell 5, site 70 (InGaZn), an O that was chosen at random, apart from its cell's others", "that_O_in_the_perfect_film": {"its_metals_(and_how_many_O_each_has)": "Ga at 1.84 Å (4 O), Zn at 2.02 Å (5 O), In at 2.09 Å (5 O)", "Bader_charge_e": -1.3, "electron's_potential_energy_over_the_mean_at_O_eV": 0.31, "atoms_within_3.5_Å_of_it_xyz": "O 0.00 0.00 0.00; Ga 0.37 1.76 -0.42; Zn -0.06 -1.21 -1.61; In -1.25 -0.30 1.65; O 0.51 -1.09 2.56; O 1.91 1.58 -1.44; O -1.26 2.36 -1.22; O -1.30 1.83 1.97; O -1.97 -1.70 -1.49; Zn 0.90 -2.60 1.22; O 0.19 -3.10 -0.46; O -0.07 0.08 -3.20; O -3.12 0.48 0.72; O 1.05 3.05 0.66"}, "cell's_gap_eV": {"r²SCAN": 1.34, "HSE06": 2.47, "DD-PBE0": 3.44, "HISS": 3.39, "HSE06, relaxed": 2.51}, "calculated_static_permittivity_in_the_correction": 12.5, "charges": [{"charge": "+1", "starting_structures": "33", "it_is": "N bonded to an O", "bonds": ["O–N at 1.513 Å"], "its_anions": [{"atom": "O", "its_metals_(and_how_many_O_each_has)": "Zn at 2.11 Å (5 O), In at 2.15 Å (5 O), Zn at 2.28 Å (4 O)", "Bader_charge_e": -0.89}, {"atom": "N", "its_metals_(and_how_many_O_each_has)": "Zn at 1.96 Å (4 O), Ga at 1.99 Å (3 O), In at 2.13 Å (4 O)", "Bader_charge_e": -0.88}], "from_the_chosen_site_Å": 1.33, "film's_change": {"furthest_move": "O by 1.49 Å", "move_over_0.5_Å": "1 O and 1 In", "bonds_broken": "1 In–O", "bonds_made": "1 Zn–O"}, "atoms_within_3.5_Å_xyz": "O -0.58 -0.10 -0.48; N 0.58 0.10 0.48; Zn 1.51 -0.91 -0.91; Ga 1.37 1.92 0.29; In -0.21 -0.08 2.45; Zn -0.56 1.24 -2.11; In -2.70 0.07 -0.18; O -0.22 2.69 -0.42; O 1.11 0.14 -2.58; O -2.12 0.88 1.68; O 1.22 -2.84 0.10; O 2.87 1.37 -0.69; O 0.00 2.05 2.69; O -2.59 0.57 -2.18", "its_own_atoms'_wavenumbers_cm⁻¹": [805, 633, 537, 436, 318, 259], "highest_filled_Kohn–Sham_level,_where_it's_over_the_valence_edge_and_lies_at_the_defect,_from_the_conduction_edge_eV": {"r²SCAN": -1.11, "HSE06": -2.1, "DD-PBE0": -3.05, "HISS": -2.98, "HSE06, relaxed": -2.08}, "formation_energy_eV": {"r²SCAN": 5.37, "HSE06": 5.48, "DD-PBE0": 5.93, "HISS": 6.18, "HSE06, relaxed": 5.52}, "of_which_the_images'_correction_in_r²SCAN_eV": 0.11, "to_add_for_a_free_energy_eV": {"against": "1 bar of N₂ and 0.2 bar of O₂", "100 °C": -0.05}}, {"charge": "0", "starting_structures": "7, of which 1 shared their charge with a band, or had no bond to hold it", "its_anions": [{"atom": "N", "its_metals_(and_how_many_O_each_has)": "Ga at 1.91 Å (3 O), Zn at 1.98 Å (4 O), In at 2.14 Å (4 O)", "Bader_charge_e": -1.14, "spin": 0.77}], "atoms_with_at_least_0.1_of_the_hole's_spin": [{"atom": "N", "its_metals_(and_how_many_O_each_has)": "Ga at 1.91 Å (3 O), Zn at 1.98 Å (4 O), In at 2.14 Å (4 O)", "Bader_charge_e": -1.14, "spin": 0.77, "is_the_defect's_own_atom": true}], "from_the_chosen_site_Å": 0.1, "film's_change": {"furthest_move": "O by 0.07 Å"}, "atoms_within_3.5_Å_xyz": "N 0.00 0.00 0.00; Ga 0.43 1.82 -0.37; Zn 0.04 -1.20 -1.58; In -1.22 -0.27 1.73; O 0.59 -1.05 2.61; O -1.89 -1.67 -1.47; O -1.21 2.40 -1.17; O 2.00 1.68 -1.39; Zn 0.95 -2.56 1.26; O -1.30 1.87 2.05; O 0.26 -3.12 -0.41; O 0.00 0.11 -3.16; O -3.09 0.52 0.76; O 1.09 3.11 0.72", "formation_energy_eV": {"r²SCAN": 4.48, "HSE06": 4.56, "DD-PBE0": 4.57, "HISS": 4.64, "HSE06, relaxed": 4.55}}, {"charge": "−1", "starting_structures": "24", "it_is": "a nitride ion", "its_anions": [{"atom": "N", "its_metals_(and_how_many_O_each_has)": "Ga at 1.88 Å (3 O), Zn at 1.99 Å (4 O), In at 2.12 Å (4 O), Zn at 2.12 Å (3 O)", "Bader_charge_e": -1.56}], "from_the_chosen_site_Å": 0.27, "film's_change": {"furthest_move": "Zn by 0.64 Å", "move_over_0.5_Å": "1 Zn"}, "atoms_within_3.5_Å_xyz": "N 0.00 0.00 0.00; Ga 0.27 1.82 -0.41; Zn -0.24 -0.97 -1.72; In -1.39 -0.05 1.60; Zn 0.77 -1.78 0.85; O 0.41 -0.76 2.63; O 1.81 1.88 -1.49; O 0.06 -2.98 -0.50; O -2.14 -1.55 -1.68; O -1.37 2.53 -1.27; O -1.54 2.07 1.93; O -0.20 0.31 -3.30; O 0.85 3.20 0.65; O -3.30 0.71 0.62; O 1.34 -1.91 -2.59", "its_own_atoms'_wavenumbers_cm⁻¹": [653, 584, 364], "highest_filled_Kohn–Sham_level,_where_it's_over_the_valence_edge_and_lies_at_the_defect,_from_the_conduction_edge_eV": {"r²SCAN": -0.5, "HSE06": -1.41, "DD-PBE0": -2.34, "HISS": -2.19, "HSE06, relaxed": -1.51}, "formation_energy_eV": {"r²SCAN": 4.44, "HSE06": 4.23, "DD-PBE0": 3.86, "HISS": 4.09, "HSE06, relaxed": 4.18}, "of_which_the_images'_correction_in_r²SCAN_eV": 0.12, "to_add_for_a_free_energy_eV": {"against": "1 bar of N₂ and 0.2 bar of O₂", "100 °C": -0.05}}], "between_the_charges'_forms_in_r²SCAN_Å": {"+1 and 0": 1.2, "+1 and −1": 1.5, "0 and −1": 0.3}, "levels_from_the_conduction_edge_eV": {"(+1/−1)": {"r²SCAN": -0.46, "HSE06": -0.63, "DD-PBE0": -1.04, "HISS": -1.05, "HSE06, relaxed": -0.67}, "(+1/0)": {"r²SCAN": -0.89, "HSE06": -0.92, "DD-PBE0": -1.36, "HISS": -1.54, "HSE06, relaxed": -0.96}, "(0/−1)": {"r²SCAN": -0.03, "HSE06": -0.33, "DD-PBE0": -0.71, "HISS": -0.55, "HSE06, relaxed": -0.37}}, "those_levels_over_the_valence_edge_eV": {"(+1/−1)": {"r²SCAN": 0.88, "HSE06": 1.84, "DD-PBE0": 2.4, "HISS": 2.35, "HSE06, relaxed": 1.85}, "(+1/0)": {"r²SCAN": 0.45, "HSE06": 1.54, "DD-PBE0": 2.07, "HISS": 1.85, "HSE06, relaxed": 1.55}, "(0/−1)": {"r²SCAN": 1.31, "HSE06": 2.14, "DD-PBE0": 2.73, "HISS": 2.84, "HSE06, relaxed": 2.14}}, "correlation_energy_U,_the_second_electron's_level_less_the_first's_eV": {"r²SCAN": 0.86, "HSE06": 0.59, "DD-PBE0": 0.66, "HISS": 0.99, "HSE06, relaxed": 0.59}, "stablest_of_these_charges_at_the_conduction_edge,_before_any_hop": {"r²SCAN": "−1", "HSE06": "−1", "DD-PBE0": "−1", "HISS": "−1", "HSE06, relaxed": "−1"}, "those_methods_agree_on_it": true, "note_on_the_runs": "A run of rough relaxations has up to four, with the time of all and the steps of the longest.", "run_times": ["rough r²SCAN relaxations of a search, in our DFT code, 26 runs (168 atoms): 72 to 1,039 s each on 4 vCPUs (AMD EPYC, Intel Xeon).", "relaxations with a learned potential, and not DFT, 2 runs (168 atoms): 6 to 9 s each on one shared H100.", "r²SCAN relaxation and single point, in our DFT code, 4 runs (168 atoms): 196 to 651 s each on 8 vCPUs (AMD EPYC, Intel Xeon).", "single points in HSE06, DD-PBE0, HISS, with the search for lower states, in our DFT code, 3 runs (168 atoms): 46 to 97 s each on one H100.", "HSE06 relaxation and single point, in our DFT code, 3 runs (168 atoms): 25 to 45 s each on one H100.", "r²SCAN force constants by finite differences, in our DFT code, 3 runs (168 atoms): 196 to 550 s each on 8 vCPUs (AMD EPYC, Intel Xeon).", "the molecule N₂ in each method, with its modes, in our DFT code (2 atoms): 272 s on 8 vCPUs (Intel Xeon).", "the molecule O₂ in each method, in our DFT code (2 atoms): 53 s on one H100.", "rough r²SCAN relaxations of a search, in our DFT code (168 atoms): 48 s on 8 vCPUs (AMD EPYC).", "single points in HSE06, DD-PBE0, HISS, with the search for lower states, in our DFT code (168 atoms): 37 s on one H200.", "HSE06 relaxation and single point, in our DFT code (168 atoms): 19 s on one H200.", "single points in r²SCAN, HSE06, DD-PBE0, HISS, with the search for lower states, in our DFT code (168 atoms): 125 s on one H200.", "single points in HSE06, with the search for lower states, in our DFT code (168 atoms): 35 s on one H200."]}